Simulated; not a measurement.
{"formula": "PdTe2", "space_group": "P-3m1", "property": "each d shell's own U and V, and the gap and moments with them", "method": {"name": "linear response for U and V in r²SCAN, starting from the crystal as relaxed in r²SCAN+rVV10", "program": "dft", "settings": {"element": "Pd"}, "run_in": "r²SCAN+U+V", "as_run": ["The DFT code calculated U and V by linear response in r²SCAN, without spin and with no atom moved, and repeated that until they were self-consistent."], "by_quantity": ["band gap: r²SCAN with its own U and V"], "in_general": "U, the repulsion within a d shell, and V, that with the ligands' p shells, come from their occupations' response to shifted levels, self-consistently in r²SCAN, on the ground state's structure and magnetic order. A U belongs to its functional and orbitals, here the 2+ ions'. Gaps missed measured ones by 0.4 eV on average in chlorides, bromides and chalcogenides, and 1 in oxides. MnF₂'s is over 3 eV too narrow. The DFT code calculates the states, their responses and each U and V. Our own scripts take means, gaps and orbitals' shares from its outputs, and the middle of any V that it gives only as a range.", "caveats": ["U and V are calculated, but the orbitals on which they act were chosen here partly for giving gaps nearer to some measured ones, perhaps including this crystal's."]}, "notes": ["The DFT code calculated U and V by linear response in r²SCAN, without spin and with no atom moved, and repeated that until they were self-consistent."], "structure": {"cell": {"a": 4.052, "c": 5.161}, "sites": [["Pd", "1a", 0, 0, 0], ["Te", "2d", "1/3", "2/3", 0.2658]], "relaxed_in": "r²SCAN+rVV10", "starting_structure": "a measured one from the Crystallography Open Database"}, "values": {"mean_U_by_linear_response_in_r²SCAN_in_eV": 7.2, "mean_V_to_the_ligands_by_linear_response_in_r²SCAN_in_eV": 0.5, "band_gap_by_r²SCAN+U+V_in_eV": 0, "band_gap_by_r²SCAN+U_with_its_own_U_and_no_V_in_eV": 0, "largest_moment_of_an_atom_by_r²SCAN+U+V_in_μB": 0}, "notes_on_the_results": {"notes": ["U: Pd 7.20 eV. V: Pd–Te 0.50 eV at 2.71 Å.", "Raising the d levels of one Pd atom drives electrons out of its shell at 0.227 per eV with the potential held, and at 0.0888 once the other electrons have responded. U is roughly the difference of those two rates' reciprocals.", "Occupations of the natural d orbitals, out of 1: Pd, 9.13 electrons, 0.97 × 3, 0.83 × 2 of each spin.", "Band gap: U and V, the same U alone and plain r²SCAN all give none.", "Within 0.3 eV of the Fermi level the states are 78% Te p and 15% Pd d. Here d is counted on the 2+ ions' orbitals.", "The run has no spin, as the ground state has no moments, so its U can't open a Mott gap."]}, "run_times": {"this_calculation": ["r²SCAN+U+V self-consistent Hubbard parameters by DFPT with ground states and bands (3 atoms, 144 k-points, 18-point q-mesh): 8.5 min on 4 vCPUs (Intel Xeon)."]}}